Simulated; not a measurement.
{"formula": "TiNbGeC", "space_group": "P-6m2", "property": "plasma frequency and Fermi velocity", "method": {"name": "r²SCAN", "program": "The DFT code and BoltzTraP2 26.3.1", "known_error": "In our tests on 28 metals, its plasma frequencies missed the measured ones by 13% in the median and were mostly too high, most of all in the magnets Fe and FeSn, at 1.7 and 2.6 times the measured."}, "notes": ["BoltzTraP2 interpolated the bands from 340 irreducible k-points. The sums over the Fermi surface are at 300 K, without spin–orbit coupling. The plasma frequency is Drude's, unscreened. All electrons are taken to have one mean free path λ, which isn't calculated. Correlations that make electrons heavier are left out."], "values": {"plasma_frequency_eV": 4.8, "rms_fermi_velocity_1e5_m_per_s": 4.35, "resistivity_times_mean_free_path_1e-16_ohm_m2": 11.0, "lowest_plasma_frequency_eV": 3.55, "highest_plasma_frequency_eV": 5.32, "resistivity_times_mean_free_path_along_best_axis_1e-16_ohm_m2": 9.05, "resistivity_times_mean_free_path_along_worst_axis_1e-16_ohm_m2": 19.3}, "structure": {"cell": {"a": 3.126, "c": 13.029}, "sites": [["Ti", "2g", 0, 0, 0.3429], ["Nb", "2h", "1/3", "2/3", 0.1602], ["Ge", "1a", 0, 0, 0], ["Ge", "1d", "1/3", "2/3", 0.5], ["C", "2i", "2/3", "1/3", 0.2572]], "relaxed_in": "r²SCAN", "starting_structure": "a calculated one from the Open Quantum Materials Database"}, "ground_state": {"method": "r²SCAN", "program": "dft", "energy_above_hull_meV_per_atom": 31, "magnetic_order": "none"}, "notes_on_the_results": {"notes": ["The plasma frequency is 5.32 eV in the ab plane and 3.55 along c, with a root mean square of 4.80. On their own k-mesh, these sums have 0.64 states per eV and atom at the Fermi level.", "The resistivity times λ is 9.05 × 10⁻¹⁶ Ω m² in the ab plane and 19.3 along c, with a harmonic mean of 11.0."]}, "run_times": {"this_property": ["r²SCAN single point with band energies, 2 runs (8 atoms, 507 k-points): 22 s (bands at 144 k-points) and 26 s (bands at 81 k-points) on 4 vCPUs (AMD EPYC).", "r²SCAN single point with band energies, 3 runs (8 atoms, 507 k-points): from 10 s (bands at 340 k-points) to 14 s (bands at 320 k-points) on 16 vCPUs (AMD EPYC), summing to 38 s.", "BoltzTraP2, band interpolation and Boltzmann transport, 3 runs (8 atoms): from 7 s (7 bands, 81 irreducible k-points) to 7 s (6 bands, 340 irreducible k-points) on 4 vCPUs (AMD EPYC), summing to 21 s.", "Together these used 15 vCPU-minutes."]}}